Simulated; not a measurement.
{"formula": "RaMg2RuH8", "space_group": "P4_2/mmc", "property": "refractive index and optical absorption", "method": {"name": "r²SCAN by independent particles, moved to HSE06's gap, without excitons, local fields, phonons or spin–orbit coupling", "program": "dft", "known_error": "In our tests on 54 crystals with direct gaps over 1.2 eV, it missed the refractive index measured below the gap by 3% on average, while Abbe numbers were about a quarter too high, and absorption near the edge was often only half the measured."}, "notes": ["If this gap lies between the filled and the empty d levels of Ru, excitations within that shell can absorb light far below it.", "The onsets share the error of HSE06's gap. In our tests on 13 compounds of Ru, Rh or Os without moments, to which it gave under 2.3 eV, HSE06's gap was always wider than the measured one, by 0.35 eV on average.", "Coordinates of k are in the reciprocal axes of the conventional cell.", "The remaining notes are on the crystal's structure and ground state.", "Nearly all the compounds of Ra from which the hull is built are copies of like elements' compounds, so a missing competing phase is likelier than usual.", "The gap in r²SCAN is typically 20 to 30% too narrow, by our tests."], "caution": "Some of these results are doubtful; see the notes after them.", "structure": {"cell": {"a": 5.02, "c": 10.868}, "sites": [["Ra", "2c", 0, 0.5, 0], ["Mg", "4i", 0, 0.5, 0.3589], ["Ru", "2e", 0, 0, 0.25], ["H", "4g", 0, 0, 0.0958], ["H", "4k", 0.2442, 0.5, 0.5], ["H", "8n", 0.24, 0.24, 0.25]], "relaxed_in": "r²SCAN", "starting_structure": "a guess, made by putting other elements into another crystal's structure, with its cell estimated from like compounds, by learned potentials and a fit to DFT's volumes"}, "values": {"refractive_index_at_long_wavelengths": 2.02, "electronic_permittivity": 4.09, "refractive_index_at_589_nm": 2.08, "refractive_index_at_589_nm_by_polarisation": {"across c": 2.05, "along c": 2.12}, "birefringence_at_long_wavelengths": 0.052, "birefringence_at_589_nm": 0.065, "abbe_number": 27, "onset_of_direct_absorption_at_1_per_μm_eV": 4.08, "onset_above_band_gap_eV": 0.83, "onset_of_direct_absorption_at_10_per_μm_eV": 5.2, "direct_absorption_at_589_nm_per_μm": 0, "efficiency_of_an_ideal_solar_cell_0.5_μm_thick_by_direct_absorption_percent": 0.4}, "ground_state": {"method": "r²SCAN", "program": "dft", "energy_above_hull_meV_per_atom": 0, "magnetic_order": "none"}, "notes_on_the_results": {"notes": ["Every transition is moved up by 1.01 eV, which makes the least direct gap 3.39 eV, as in HSE06. The band gap in HSE06 is 3.24 eV, and without phonons nothing is absorbed between the two.", "The transition across r²SCAN's least direct gap, at a point near k = (0.5, 0.5, 0.22), is weak: its Kane energy 2|p|²/m is 0.06 eV, as a mean over polarisations (0.09 across c and 0.00 along c). That is summed over the 2 transitions within about 0.03 eV of the lowest. The first transition at that point whose mean Kane energy is 1 eV or more lies 2.33 eV higher.", "Direct absorption that is under 1 per μm, but can still matter in a thick piece, begins at the least direct gap of 3.39 eV.", "Some polarisation reaches 1 per μm at 4.06 eV, and at 4.38 eV all of them do, a spread of 0.32 eV. By axis, it is first reached at 4.38 eV across c and 4.06 eV along c.", "Up to 10 eV, the mean ε₂, smoothed by 0.1 eV, has peaks of 6.4 at 7.0 eV and 6.6 at 8.4 eV.", "Spin–orbit coupling, which is left out, narrows the least direct gap by 0.09 eV, and may move the onsets by as much."]}, "run_times": {"this_property": ["HSE06 single point with band energies (24 atoms, 75 k-points, bands at 7 k-points): 30 s on 32 vCPUs (Intel Xeon).", "r²SCAN single point with independent-particle optics, 2 runs (24 atoms, 64 k-points): 37 s (1 k-point for the optics, 53 empty bands) and 9.5 min (84 empty bands, k·p interpolation between the k-points) on 4 vCPUs (Intel Xeon).", "Together these used 56 vCPU-minutes."]}}